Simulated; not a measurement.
{"formula": "ZnIn2S4", "space_group": "P-3m1", "property": "Seebeck coefficient against doping and temperature", "of": {"carriers": "electrons"}, "method": {"name": "Boltzmann equation at a constant relaxation time, on r²SCAN's bands with spin–orbit coupling and without rVV10", "program": "The DFT code and BoltzTraP2 26.3.1", "known_error": "In our tests on 18 doped crystals with gaps under 1 eV in r²SCAN, it missed 76 measured coefficients by 24 μV/K in the median, and nine in ten by under 100. Our checks add no k-points between the lines that a note describes, so a value can occasionally be off by several times what they show, above all where many bands cross near an edge, as in a supercell."}, "notes": ["The undoped values hang on the gap, and the coefficient above all on the assumption that electrons and holes have the same relaxation time. At 300 K they hold only for a perfect crystal, since a real one's defects can outnumber so few carriers.", "Each mass is that of one parabolic band with as many electrons and the same conductivity or Seebeck coefficient. Those are of the electrons alone, and count the undoped crystal's own among them.", "The values without an axis are for grains of all orientations side by side.", "While one sign of carrier conducts, the coefficient depends on how the relaxation time changes with energy, and not on its length. The second set of values has scattering in proportion to the density of states, which in doped crystals missed measurements by more, nearly always falling short, and sometimes had the wrong sign.", "The highest power factor is sought among the dopings of 10¹⁷ to 10²¹ per cm³ that give the coefficient the carriers' own sign, and leave the Fermi level within 0.5 eV of the gap.", "Doping only moves the Fermi level in the static crystal's bands, which is crude at 10²¹ per cm³. Phonon drag and polarons are left out, and whether the crystal can be so doped or so heated isn't calculated."], "caution": "Some of these results are doubtful; see the notes after them.", "values": {"net_doping_per_cm3": [1e+18, 1e+19, 1e+20, 1e+21], "seebeck_coefficient_microvolt_per_K": {"300 K": [-313, -139, -30, null], "600 K": [-366, -213, -60, null], "900 K": [-234, -231, -87, null]}, "seebeck_coefficient_with_scattering_by_density_of_states_microvolt_per_K": {"300 K": [-254, -87, -24, null], "600 K": [-335, -169, -46, null], "900 K": [-270, -208, -64, null]}, "seebeck_coefficient_by_axis_microvolt_per_K": {"a": {"300 K": [-324, -150, -32, null], "600 K": [-375, -225, -63, null], "900 K": [-236, -239, -90, null]}, "c": {"300 K": [-278, -90, 35, null], "600 K": [-317, -138, 48, null], "900 K": [-217, -154, 36, null]}}, "conductivity_over_relaxation_time_1e18_per_ohm_m_s": {"300 K": [0.1, 0.92, 6.2, null], "600 K": [0.1, 0.8, 6.1, null], "900 K": [0.41, 0.85, 5.9, null]}, "conductivity_over_relaxation_time_by_axis_1e18_per_ohm_m_s": {"a": {"300 K": [0.12, 1.1, 9.0, null], "600 K": [0.13, 1.0, 8.8, null], "900 K": [0.55, 1.1, 8.5, null]}, "c": {"300 K": [0.073, 0.54, 0.49, null], "600 K": [0.049, 0.33, 0.51, null], "900 K": [0.12, 0.24, 0.49, null]}}, "undoped_seebeck_coefficient_microvolt_per_K": {"300 K": -715, "600 K": -348, "900 K": -226}, "undoped_seebeck_coefficient_with_scattering_by_density_of_states_microvolt_per_K": {"300 K": -824, "600 K": -404, "900 K": -278}, "undoped_seebeck_coefficient_by_axis_microvolt_per_K": {"a": {"300 K": -681, "600 K": -342, "900 K": -226}, "c": {"300 K": -834, "600 K": -379, "900 K": -224}}, "undoped_conductivity_over_relaxation_time_1e18_per_ohm_m_s": {"300 K": 0.00014, "600 K": 0.048, "900 K": 0.38}, "undoped_conductivity_over_relaxation_time_by_axis_1e18_per_ohm_m_s": {"a": {"300 K": 0.00016, "600 K": 0.062, "900 K": 0.51}, "c": {"300 K": 9.5e-05, "600 K": 0.022, "900 K": 0.11}}, "undoped_carriers_of_each_sign_per_cm3": {"300 K": 1300000000000000.0, "600 K": 5.2e+17, "900 K": 4.6e+18}, "fermi_level_above_the_conduction_band_bottom_eV": {"300 K": [-0.03, 0.05, 0.26, null], "600 K": [-0.11, 0.01, 0.26, null], "900 K": [-0.1, -0.03, 0.25, null]}, "conductivity_mass_in_electron_masses": {"300 K": [0.28, 0.31, 0.46, null], "600 K": [0.34, 0.35, 0.47, null], "900 K": [0.38, 0.39, 0.48, null]}, "seebeck_mass_in_electron_masses": {"300 K": [0.24, 0.25, 0.22, null], "600 K": [0.25, 0.25, 0.22, null], "900 K": [0.24, 0.24, 0.22, null]}, "highest_power_factor_over_relaxation_time_1e10_W_per_m_K2_s": {"300 K": 1.8, "600 K": 4.0, "900 K": 5.8}, "doping_at_that_power_factor_per_cm3": {"300 K": 9e+18, "600 K": 2e+19, "900 K": 3e+19}, "seebeck_coefficient_at_that_power_factor_microvolt_per_K": {"300 K": -144, "600 K": -159, "900 K": -159}, "gap_of_these_bands_eV": 0.53}, "structure": {"cell": {"a": 3.883, "c": 24.776}, "sites": [["Zn", "2d", "1/3", "2/3", 0.0421], ["In", "2c", 0, 0, 0.2316], ["In", "2d", "1/3", "2/3", 0.6068], ["S", "2d", "1/3", "2/3", 0.1835], ["S", "2d", "1/3", "2/3", 0.4388], ["S", "2d", "1/3", "2/3", 0.703], ["S", "2d", "1/3", "2/3", 0.9384]], "relaxed_in": "r²SCAN+rVV10", "starting_structure": "a calculated one from the Materials Project"}, "ground_state": {"method": "r²SCAN+rVV10", "program": "dft", "energy_above_hull_meV_per_atom": 83, "magnetic_order": "none"}, "notes_on_the_results": {"notes": ["The undoped crystal's own electrons and holes change the coefficient by 10 μV/K or more up to 10¹⁸ per cm³ at 600 K and up to 10¹⁹ at 900 K, and the second set's often at heavier doping and lower temperature too. Those values hang on the gap, and on giving electrons and holes the same relaxation time. r²SCAN usually makes a gap too narrow. HSE06 gives these bands a gap of 1.00 eV.", "The bands have a gap of 0.53 eV, against a gap of 0.53 eV without spin–orbit coupling.", "The sums count the calculated bands' states within 1.2 eV of the band edges, with BoltzTraP2's limit on the Fermi function's argument (fd._FD_XMAX) set to 60. For the second set, our script finds the mean squared velocity at each energy in bins of 0.005 meV, on up to eight randomly shifted k-meshes.", "BoltzTraP2 interpolated the bands from 482 k-points that symmetry leaves distinct, and misses further points near the edges by about 1 meV. The crystal's lattice planes lie up to 24.8 Å apart, so each k-point near a band edge was put on a line of 16 across the zone, at right angles to those planes. As a check, the sums were repeated with lines of half as many, and with a Fourier series that is smoother from one line to the next, each time with other random shifts. That changes the given tables of Seebeck coefficients and conductivities by 1% or less, with a coefficient's size taken as at least 86 μV/K and at most 500.", "A null Seebeck coefficient at one doping is where the Fermi level would lie over 0.5 eV beyond the gap, which wasn't calculated.", "The remaining notes are on the crystal's structure and ground state.", "The crystal's relaxation moved far from the starting structure.", "The crystal lies 83 meV per atom above another structure of this formula, one from the Materials Project in space group Fd-3m.", "At its size, the gap in r²SCAN+rVV10 is typically 20 to 40% too narrow, by our tests, and can be under half the real one."]}, "run_times": {"this_property": ["r²SCAN single point, 2 runs (14 atoms): 8 s (36 k-points) and 12 s (144 k-points) on 4 vCPUs (AMD EPYC).", "r²SCAN single point with band energies (14 atoms, 144 k-points, bands at 72 k-points): 9 s on 16 vCPUs (AMD EPYC).", "r²SCAN single point with band energies (14 atoms, 144 k-points, bands at 18 k-points): 15 s on 4 vCPUs (AMD EPYC).", "r²SCAN+SOC single point with band energies, 3 runs (14 atoms, 144 k-points): from 18 s (bands at 19 k-points) to 31 s (bands at 53 k-points) on 16 vCPUs (AMD EPYC), summing to 67 s.", "r²SCAN+SOC single point with band energies, 2 runs (14 atoms, 144 k-points, bands at 211 k-points): 66 to 86 s each on 16 vCPUs (Intel Xeon).", "BoltzTraP2, band interpolation and Boltzmann transport, 3 runs (14 atoms, 11 bands): from 12 s (246 irreducible k-points) to 61 s (482 irreducible k-points) on 4 vCPUs (AMD EPYC), summing to 2.1 min.", "Together these used 72 vCPU-minutes."]}}